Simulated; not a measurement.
{"series": "Pt adatoms on faces of Rh", "what_changes": "the face", "about": "These values are gathered from the members' own records, and the series may have further members that aren't given here. A pair of members is compared in the methods that have both. The methods disagree on it if two put it in opposite orders, each by more than any stated margin, and it's otherwise too close to tell if one is within that margin. Signs are counted likewise. A percentage is null where the mean size is within the margin. Agreement between methods doesn't show that they're right.", "quantities": [{"quantity": "barrier for hopping, in the easiest direction, in eV", "methods_and_checks": ["Plane-wave PAW in the DFT code. Sites and paths were searched on a learned potential that was corrected to each member's first method, and were converged in every semilocal one, while any hybrid's values are single points. A barrier for hopping is the highest saddle on the lowest route that was found from the adatom's lowest site to a copy of it, less that site's energy. On flat faces, mostly of metals, r²SCAN+rVV10's barriers have a median error of 26% against 87 measurements, which misses our mark of 20%."], "members": [{"member": "Rh(100)", "note": "Its own record lists a doubt.", "r²SCAN+rVV10": 1.019, "PBEsol": 1.044, "RPBE": 0.87}, {"member": "Rh(110)", "note": "Its own record lists a doubt.", "PBEsol": 0.819, "r²SCAN+rVV10": 0.765, "RPBE": 0.699}, {"member": "Rh(111)", "note": "Its own record lists a doubt.", "PBEsol": 0.191, "r²SCAN+rVV10": 0.2, "RPBE": 0.173}], "agreement": {"margin": 0.02, "all methods": {"on_each_member's_sign": {"agree": 3, "disagree": 0}, "on_each_pair's_order": {"agree": 3, "disagree": 0}}, "PBEsol against r²SCAN+rVV10": {"on_each_member's_sign": {"agree": 3, "disagree": 0}, "on_each_pair's_order": {"agree": 3, "disagree": 0}, "mean_difference": 0.0233, "mean_absolute_difference_as_percent_of_the_mean_size": 4.4, "mean_absolute_difference_in_changes_between_members_as_percent_of_their_mean_size": 7.7}, "RPBE against r²SCAN+rVV10": {"on_each_member's_sign": {"agree": 3, "disagree": 0}, "on_each_pair's_order": {"agree": 3, "disagree": 0}, "mean_difference": -0.0807, "mean_absolute_difference_as_percent_of_the_mean_size": 12.2, "mean_absolute_difference_in_changes_between_members_as_percent_of_their_mean_size": 14.9}}}, {"quantity": "barrier for exchange with a surface atom, in eV", "methods_and_checks": ["Plane-wave PAW in the DFT code. Sites and paths were searched on a learned potential that was corrected to each member's first method, and were converged in every semilocal one, while any hybrid's values are single points. In an exchange the adatom takes a surface atom's place, and that atom becomes the adatom. On flat faces, mostly of metals, r²SCAN+rVV10's barriers have a median error of 26% against 87 measurements, which misses our mark of 20%."], "members": [{"member": "Rh(100)", "note": "Its own record lists a doubt.", "r²SCAN+rVV10": 1.112, "PBEsol": 1.276, "RPBE": 1.06}, {"member": "Rh(110)", "note": "Its own record lists a doubt.", "PBEsol": 0.968, "r²SCAN+rVV10": 0.838, "RPBE": 0.869}], "agreement": {"margin": 0.02, "all methods": {"on_each_member's_sign": {"agree": 2, "disagree": 0}, "on_each_pair's_order": {"agree": 1, "disagree": 0}}, "PBEsol against r²SCAN+rVV10": {"on_each_member's_sign": {"agree": 2, "disagree": 0}, "on_each_pair's_order": {"agree": 1, "disagree": 0}, "mean_difference": 0.147, "mean_absolute_difference_as_percent_of_the_mean_size": 15.1, "mean_absolute_difference_in_changes_between_members_as_percent_of_their_mean_size": 12.4}, "RPBE against r²SCAN+rVV10": {"on_each_member's_sign": {"agree": 2, "disagree": 0}, "on_each_pair's_order": {"agree": 1, "disagree": 0}, "mean_difference": -0.0105, "mean_absolute_difference_as_percent_of_the_mean_size": 4.3, "mean_absolute_difference_in_changes_between_members_as_percent_of_their_mean_size": 30.3}}}, {"quantity": "adsorption energy, in eV", "methods_and_checks": ["Plane-wave PAW in the DFT code. Sites and paths were searched on a learned potential that was corrected to each member's first method, and were converged in every semilocal one, while any hybrid's values are single points. An adsorption energy is from the clean slab and the free atom, and is negative where the atom binds. Against 26 measured adsorption energies of metal atoms, nearly all on metals, r²SCAN+rVV10's median error is 26% (0.53 eV; always guessing the measured median gives 15%), and it binds too strongly in 21. That misses our mark of 10%."], "members": [{"member": "Rh(100)", "note": "Its own record lists a doubt.", "r²SCAN+rVV10": -5.734, "PBEsol": -5.965, "RPBE": -4.664}, {"member": "Rh(110)", "note": "Its own record lists a doubt.", "PBEsol": -6.299, "r²SCAN+rVV10": -5.959, "RPBE": -4.87}, {"member": "Rh(111)", "note": "Its own record lists a doubt.", "PBEsol": -5.228, "r²SCAN+rVV10": -4.956, "RPBE": -4.05}], "agreement": {"margin": 0.02, "all methods": {"on_each_member's_sign": {"agree": 3, "disagree": 0}, "on_each_pair's_order": {"agree": 3, "disagree": 0}}, "PBEsol against r²SCAN+rVV10": {"on_each_member's_sign": {"agree": 3, "disagree": 0}, "on_each_pair's_order": {"agree": 3, "disagree": 0}, "mean_difference": -0.281, "mean_absolute_difference_as_percent_of_the_mean_size": 5.1, "mean_absolute_difference_in_changes_between_members_as_percent_of_their_mean_size": 10.9}, "RPBE against r²SCAN+rVV10": {"on_each_member's_sign": {"agree": 3, "disagree": 0}, "on_each_pair's_order": {"agree": 3, "disagree": 0}, "mean_difference": 1.02, "mean_absolute_difference_as_percent_of_the_mean_size": 18.4, "mean_absolute_difference_in_changes_between_members_as_percent_of_their_mean_size": 18.2}}}]}